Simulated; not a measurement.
{"formula": "InP", "space_group": "F-43m", "property": "the optical frequencies, with the atoms that move in each", "method": {"name": "lattice dynamics at Γ, starting from the crystal as relaxed in revTPSS", "program": "VASP 6.6.1", "run_in": "revTPSS", "as_run": ["VASP calculated the vibrations at Γ from displacements in revTPSS, for the relaxed crystal."], "in_general": "The harmonic frequencies at the zone centre of the primitive cell are calculated in the ground state's own method and magnetic order, for a metal or an insulator. They leave out the longitudinal shift, anharmonicity and the rest of the zone, so they can't show that a crystal is stable. Against 15 or more crystals' measurements, r²SCAN's and HSE06's highest frequency was typically 2 or 3% off, more if soft. Our DFT code gives the force constants, or VASP the forces on displaced atoms, from which our own scripts take them. The scripts impose the crystal's symmetry and the acoustic sum rule, and find the modes."}, "notes": ["VASP calculated the vibrations at Γ from displacements in revTPSS, for the relaxed crystal."], "values": {"lowest_optical_vibration_at_Γ_in_cm⁻¹": 287, "highest_vibration_at_Γ_without_the_longitudinal_shift_in_cm⁻¹": 287}, "structure": {"cell": {"a": 5.909}, "sites": [["In", "4a", 0, 0, 0], ["P", "4c", 0.25, 0.25, 0.25]], "relaxed_in": "revTPSS", "starting_structure": "a measured one from the Crystallography Open Database"}, "notes_on_the_results": {"notes": ["Optical vibrations at Γ in cm⁻¹: 287 (×3). Its kinetic energy is 79% P and 21% In. In a polar crystal these are the transverse frequencies.", "Each element's frequency in cm⁻¹, if one of its atoms moved in every primitive cell, all in step, with the other atoms held, as a root mean square over sites and directions: In 132 and P 254. The root mean square of all the frequencies at Γ, with the three acoustic ones as zero, is 203 cm⁻¹."]}, "run_times": {"this_calculation": ["VASP, revTPSS forces in one displaced cell for Γ phonons, 2 runs (2 atoms, 9×9×9 k-mesh): 58 to 82 s each on 16 vCPUs (AMD EPYC)."]}}